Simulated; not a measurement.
{"step": "Cu(CF2C(O)CHC(CF3)O)* → Cu* + CF2C(O)CHC(CF3)O*", "face": "η₂-CuAl(001)", "about": "Part of a network of reactions for the thermal atomic layer deposition of CuAl on itself. The slab was cut from the crystal at rev-vdW-DF2's lattice (a = 12.064, b = 4.085, c = 6.914 Å), and is 11.3 Å thick, with its lowest 70% of atoms held and Al and Cu outermost. That cell is monoclinic, with β = 124.9°. In rev-vdW-DF2 it had the lowest surface energy of 43 endings of 6 low-index faces that aren't polar, each in its smallest cell, at chemical potentials midway between those of the film's equilibria with its two neighbouring solids. In rev-vdW-DF2's tests of this slab with Cl, CO and an adatom, a finer k-mesh than the energies' moved an energy of adsorption by up to 0.02 eV (1.6%), a wider cell (where the site was the same) by 0.01 eV (1.1%), and more held layers by 0.05 eV (3.6%), where the percentages are of those energies' mean size. The film is taken to be this form of the crystal, though it may grow in another, or be amorphous.", "method": "Plane-wave PAW DFT in our DFT code. rev-vdW-DF2 made the structures and vibrations, from starts that learned potentials proposed, and r²SCAN+rVV10, optB88-vdW and RPBE are single points on those structures. optB88-vdW is close kin to rev-vdW-DF2, so their agreement shows little, and RPBE has no dispersion, so it binds large fragments too weakly. A star marks what is adsorbed. Each fragment is alone in its cell on a clean face, where a film that grows is crowded and rough. Energies are electronic, with no zero-point energy unless they say so. The slab is Al72Cu66, with its lowest 96 atoms held, in a cell of 1.48 nm² by 30 Å, with a dipole correction. Its k-mesh is 2×2 shifted for structures and 3×3 shifted for energies, which are extrapolated from a Gaussian smearing of 0.2 eV. Each energy had a search for lower electronic states. rev-vdW-DF2's also tested for a magnet, and the other methods have spin only where it found one. Wavenumbers are with the slab held still, so by the reduced mass the stretch of a bond to one of its atoms is too low, by up to about half where that atom is much the lighter. Reactants and products are each at their lowest found, and apart, from runs that aren't among those timed here. Atoms count as bonded within 1.22 times the sum of their covalent radii plus 0.1 Å, and hollows of different stacking aren't told apart.", "search": "The learned potential PET-MAD began 64 scans, and refined the lowest, which it also tried at 24 other places. Another learned potential climbed from 32 copies of the lowest tops. DFT tried 2 of the lowest paths, and a lower one may exist. Moves between sites and conformers are taken to be faster than the step. One calculator jumped between all these structures, which is the likely cause of any warning on its trajectory's energy.", "known_errors": ["Against 15 barriers of small molecules on Ru, Rh, Ir and NiAl, derived from measurements (three are those of functionals that match molecular beams, one of them RPBE), the mean absolute error was 0.41 eV (46% of the mean size) in rev-vdW-DF2, 0.50 (55%) in r²SCAN+rVV10, 0.35 (39%) in optB88-vdW and 0.16 (18%) in RPBE. On average rev-vdW-DF2 put the 7 from the gas 0.56 eV (77%) too low, the 5 splittings on the surface 0.29 eV (31%) too low and the 3 recombinations 0.28 eV (22%) too high. In rev-vdW-DF2, 29 differences between them of over 0.2 eV (0.87 on average) were 58% off, and 86% had the right sign. So rev-vdW-DF2 missed our pass mark (0.2 eV and 25%, with differences under 50% off and 85% right in sign). RPBE met it. Trends between faces are barely tested. No measured case had a halogen, a precursor or a large ligand, or was on Mo or a silicide.", "In all 26 whole reactions that were checked against tabulated enthalpies (of metal halides, carbonyls and RuO₄), all four methods put the way from the gaseous precursor to the film too far uphill, by a mean 1.6 to 1.9 eV a molecule (47% to 57% of the mean size). Their spread doesn't show this error, and how it's shared among the steps is unknown.", "A random 162 steps were searched again on PET-MAD alone, about three times as hard and from another seed. In rev-vdW-DF2 its top was over 0.1 eV lower (about 14% of a typical barrier) in 24, and that much higher in 11. Only 10 of the lower ones were converged saddles that lead to the products, and those were at most 0.5 eV lower.", "As a test of the program alone, VASP made r²SCAN+rVV10 single points on the same structures for 1099 steps of smaller fragments without spin. Its barriers differed from our DFT code's by a mean 0.004 eV (0.6% of their mean size), and by at most 0.03."], "outcome": "The top is a saddle that was converged on DFT's forces, with a negative curvature along its mode. DFT relaxations from its two sides gave the structures before and after it. Those could stop at 0.05 eV/Å, so either may be a shelf and no true minimum. It's the highest point of a path of several stages, not all of which DFT followed.", "top_above_the_reactants_eV": {"rev-vdW-DF2": 0.54, "r²SCAN+rVV10": 0.82, "optB88-vdW": 0.47, "RPBE": 0.36, "range": "0.46 eV, 84% of their mean size (0.35 eV without RPBE)"}, "reaction_energy_eV": {"rev-vdW-DF2": -0.22, "r²SCAN+rVV10": 0.01, "optB88-vdW": -0.29, "RPBE": -0.4, "range": "0.41 eV, 178% of their mean size (0.30 eV without RPBE)", "signs": "too near zero to tell"}, "rates": {"about": "By transition-state theory, at kT/h over the highest in free energy of the top and the two sides, with no tunnelling, diffusion or count of equivalent paths. Where two fragments meet, a constant is per site, and is to be multiplied by both coverages. The adsorbate's atoms vibrate harmonically on a rigid slab, with imaginary modes and those under 50 cm⁻¹ raised to that, which understates the entropy of what is loosely bound.", "°C": [200, 300, 400], "forward": {"rev-vdW-DF2_zero_point_change_to_the_top_eV": 0.01, "rev-vdW-DF2_prefactor_over_the_top_at_300_°C_per_s": "5.5e+12", "log10_rate_constant_per_s": {"rev-vdW-DF2": [6.9, 7.9, 8.6], "r²SCAN+rVV10": [3.9, 5.5, 6.6], "optB88-vdW": [7.6, 8.5, 9.2], "RPBE": [8.8, 9.5, 10.0], "range": [4.9, 4.0, 3.4], "range_without_RPBE": [3.7, 3.0, 2.6]}}, "backward": {"rev-vdW-DF2_zero_point_change_to_the_top_eV": -0.01, "rev-vdW-DF2_prefactor_over_the_top_at_300_°C_per_s": "3.9e+12", "log10_rate_constant_per_s": {"rev-vdW-DF2": [4.6, 6.0, 7.0], "r²SCAN+rVV10": [4.1, 5.6, 6.7], "optB88-vdW": [4.6, 6.0, 7.0], "RPBE": [4.6, 6.0, 7.0], "range": [0.5, 0.4, 0.3], "range_without_RPBE": [0.5, 0.4, 0.3]}}}, "in_rev-vdW-DF2": {"apart": {"Cu(CF2C(O)CHC(CF3)O)*": "Cu to 3 Al and 2 Cu; O to 1 Al (×2); C to 1 Al", "Cu*": "Cu to 3 Al and 2 Cu", "CF2C(O)CHC(CF3)O*": "O to 1 Al (×2); C to 1 Al"}, "along_the_path": {"before": {"eV_against_the_top_on_the_structures_mesh": -0.56, "parting_Cu1–O7_Å": 2.06, "bonded": "Cu to 3 Al and 2 Cu; O to 1 Al (×2); C to 1 Al"}, "top": {"eV_against_the_top_on_the_structures_mesh": 0.0, "parting_Cu1–O7_Å": 3.19, "bonded": "Cu to 1 Al and 1 Cu; O to 1 Al (×2); C to 1 Al"}, "after": {"eV_against_the_top_on_the_structures_mesh": -0.3, "parting_Cu1–O7_Å": 4.43, "bonded": "Cu to 2 Al and 2 Cu; O to 1 Al (×2); C to 1 Al"}}, "at_the_top": {"bonds_to_the_slab_Å": {"Cu1–Cu(s)": [2.33], "Cu1–Al(s)": [2.39], "O2–Al(s)": [1.82], "O7–Al(s)": [1.83], "C12–Al(s)": [2.13]}, "own_bonds_Å": {"O2–C3": 1.3, "C3–C4": 1.42, "C4–C6": 1.38, "C6–O7": 1.31, "C6–C8": 1.53, "C8–F9": 1.35, "C8–F10": 1.35, "C8–F11": 1.36, "C3–C12": 1.47, "C12–F13": 1.4, "C12–F14": 1.38}, "bader_charge_e": -2.28, "bader_charges_e": {"Cu1": -0.28, "O2": -1.34, "C3": 0.73, "C4": -0.02, "C6": 0.71, "O7": -1.33, "C8": 1.74, "F9": -0.62, "F10": -0.63, "F11": -0.63, "C12": 0.58, "F13": -0.66, "F14": -0.64}, "work_function_eV": {"clean": 4.1, "with_it": 4.51}, "d_band_centre_of_the_bonded_atoms_when_clean_eV": -3.42, "largest_move_of_a_slab_atom_Å": 0.37, "wavenumbers_cm-1": "44i 26 35 46 61 84 97 121 150 169 170 191 200 218 277 281 297 334 351 458 478 498 527 553 585 644 689 704 769 822 901 952 1047 1057 1097 1124 1192 1258 1373 1408 1532 3124", "structure_Å": "Cu1 0.00 0.00 1.92; O2 0.39 3.22 1.80; C3 1.15 4.08 2.39; C4 2.27 3.66 3.17; H5 2.63 4.34 3.94; C6 2.89 2.44 3.01; O7 2.74 1.62 2.01; C8 3.93 1.97 4.02; F9 3.63 0.73 4.47; F10 4.03 2.79 5.09; F11 5.16 1.91 3.44; C12 0.94 5.51 2.11; F13 -0.41 5.88 2.16; F14 1.59 6.33 3.01; Al(s) 0.94 -1.01 -0.03; Cu(s) -1.14 0.50 -0.05; Al(s) -0.33 2.91 0.15; Al(s) 3.09 1.88 0.24; Al(s) 1.80 5.76 0.18"}}, "notes": ["Whatever has over nine atoms other than H is in a wider cell than the rest. Each energy is taken against its own cell's clean slab."], "run_times": ["a search for a fragment's poses with the learned potential PET-MAD (152 atoms): 2,344 s on 16 vCPUs (Intel Xeon).", "a search for a step's saddles with the learned potential PET-MAD (152 atoms): 6,791 s on 16 vCPUs (AMD EPYC).", "rev-vdW-DF2 search for a saddle and its ends in our DFT code, with the learned potential PET-MAD choosing the steps (152 atoms): 1,750 s on 16 vCPUs (AMD EPYC).", "rev-vdW-DF2 relaxation of a slab in our DFT code (138 atoms): 83 s on 16 vCPUs (AMD EPYC).", "rev-vdW-DF2 single point on a slab in our DFT code, with a search for lower electronic states, 3 runs (138 to 152 atoms): 58 to 2,420 s each on 16 vCPUs (AMD EPYC, Intel Xeon).", "r²SCAN+rVV10 single point on a slab in our DFT code, with a search for lower electronic states, 2 runs (138 to 152 atoms): 311 to 461 s each on 16 vCPUs (AMD EPYC).", "optB88-vdW single point on a slab in our DFT code, with a search for lower electronic states, 2 runs (138 to 152 atoms): 238 to 346 s each on 16 vCPUs (Intel Xeon).", "RPBE single point on a slab in our DFT code, with a search for lower electronic states, 2 runs (138 to 152 atoms): 91 to 166 s each on 16 vCPUs (AMD EPYC, Intel Xeon).", "searches for saddles and their ends with a learned potential, and not DFT (152 atoms): 35 s on one shared H100.", "rev-vdW-DF2 force constants of an adsorbate by finite differences in our DFT code, 3 runs (152 atoms): 686 to 1,107 s each on 16 vCPUs (AMD EPYC)."]}